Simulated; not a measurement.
{"formula": "Zn8Se7S", "space_group": "F-43m", "property": "barrier to an ion's migration", "of": {"ion": "Zn", "charge": 2, "mechanism": "vacancy", "path": "the easiest"}, "method": {"name": "HSE06 in a supercell, on paths from nudged elastic bands in the learned potential PET-MAD", "program": "The DFT code, with UPET 0.3.1 and ASE 3.30 for the paths", "known_error": "In our tests on 21 barriers of charged defects in insulators, nearly all of them vacancies, HSE06 missed the measured one by 0.16 eV on average and was too low in 17, where r²SCAN missed by 0.13 eV."}, "notes": ["The barrier is the least energy, above the lowest form of one isolated vacancy, at which the hops that were found join into an endless path. The energy to make the vacancy, its binding to other defects, and zero-point motion are left out.", "The supercell has 64 atoms and repeats every 11.3 Å, with the crystal's lattice held. The vacancy is made by removing Zn²⁺, against a uniform background charge, so no polaron goes with it. The lattice is r²SCAN's, and HSE06's own could give another barrier. The potential has no notion of charge, so its own energies may be those of another charge.", "The potential's own values, the neighbours at the saddle and the size corrections come from structures that the learned potential PET-MAD relaxed and DFT didn't. The potential was trained on r²SCAN, and has no notion of charge.", "Each energy has its own size correction, for the strain between the defect and its periodic copies, which the potential finds in a cell of 256 atoms. By a sum over point charges, the charge's interaction with its copies makes the barrier too high by about 0.6 eV divided by the static permittivity, which wasn't calculated.", "HSE06 samples the supercell's whole zone with one special k-point.", "An element's sites are numbered in the order in which the structure lists them.", "Fixed settings of the search for hops, unless a run says otherwise: BFGS relaxes the defect's forms to 0.015 eV/Å or for 150 steps, whichever comes first. A band starts with 5 to 9 images between its ends, and has springs of 1 eV/Å² and the improved tangent. FIRE moves it to 0.3 eV/Å or for 25 steps, and then, with its top image climbing and looser limits for the others, to 0.04 eV/Å or for 80 steps. A band that passes a resting place is split there. A top image that hasn't settled is then moved on its own, by BFGS. A hop is given up if its ends relax to other places, if over 0.12 eV/Å is left on its top image, or if an atom jumps over 2.2 Å between images. In a larger cell BFGS relaxes each form and saddle to 0.01 eV/Å or for 110 steps, with a saddle kept from moving along its band. Any band still running 120 minutes into the search is stopped, and so is any relaxation at 180 minutes.", "Fixed settings of DFT's correction of a hop: it takes up to 10 quasi-Newton steps, which start from the potential's force constants and move no atom over 0.2 Å. They end once the next is predicted to change the energy by under 0.02 eV, or 0.06 after the last that is allowed, and that change is added. A saddle whose first forces reach 0.15 eV/Å (rms) is also tested by a step off it, if any step is left. HSE06 takes its own such steps after the semilocal functional's, from that one's geometry and force constants wherever it has settled the cell.", "The remaining notes are on the crystal's structure and ground state.", "The gap in r²SCAN is typically 20 to 30% too narrow, by our tests."], "caution": "Some of these results are doubtful; see the notes after them.", "structure": {"cell": {"a": 11.264}, "sites": [["Zn", "16e", 0.1252, 0.1252, 0.1252], ["Zn", "16e", 0.6216, 0.6216, 0.6216], ["Se", "4a", 0, 0, 0], ["Se", "24g", 0.5006, 0.25, 0.25], ["S", "4b", 0.5, 0.5, 0.5]], "relaxed_in": "r²SCAN", "starting_structure": "an ordered model of a disordered alloy, made by putting other elements into a structure from the Materials Project or the Crystallography Open Database and relaxing it with the learned potential PET-OMat"}, "values": {"barrier_eV": 1.15, "path_crosses_the_crystal": "in all three directions", "hops_calculated_in_DFT": [{"between": "Zn2 and Zn2", "length_Å": 3.87, "direction": "along ⟨110⟩", "saddle_above_the_lowest_form_eV": 1.12}, {"between": "Zn2 and Zn2", "length_Å": 4.09, "direction": "along ⟨110⟩", "saddle_above_the_lowest_form_eV": 1.15}, {"between": "Zn1 and Zn1", "length_Å": 3.98, "direction": "along ⟨110⟩", "saddle_above_the_lowest_form_eV": 1.28}, {"between": "Zn1 and Zn1", "length_Å": 3.99, "direction": "along ⟨110⟩", "saddle_above_the_lowest_form_eV": 1.39}], "energy_above_the_lowest_form_eV": {"Zn2": 0.0, "Zn1": 0.07}, "neighbours_of_the_moving_ion": {"at_the_limiting_saddle": "2 Se at 2.33 to 2.71 Å, 3 more Se at 2.74 to 2.77 Å and 2 Zn at 3.15 Å", "nearest_other_atom_there": "Se at 3.56 Å", "nearest_Se_there_had_they_not_moved": "2.10 to 2.86 Å", "nearest_Se_when_it_is_on_its_lattice_site": "3 at 2.46 Å"}, "size_correction_in_the_barrier_eV": -0.06, "by_the_learned_potential_alone": {"barrier_eV": 1.24, "energies_along_the_limiting_hop_without_size_correction_eV": [0.0, 0.25, 0.68, 1.13, 1.3, 1.06, 0.62, 0.25, 0.0], "limiting_hop_bows_by_Å": 0.8}}, "ground_state": {"method": "r²SCAN", "program": "dft", "energy_above_hull_meV_per_atom": 5, "magnetic_order": "none"}, "notes_on_the_results": {"notes": ["As the potential relaxes it, without DFT, the vacancy is lowest at Zn2. It is 0.06 eV higher at Zn1.", "For the lowest vacancy, the limiting saddle, the other form and 1 of the other saddles, DFT's energy is that of a structure which the potential relaxed and DFT didn't, since DFT's forces on it were already small.", "For comparison, r²SCAN by the DFT code puts the limiting saddle 1.16 eV above the same form of the vacancy, with the same correction for the cell's size, where HSE06 has 1.15. The semilocal functional's forces were already small for the vacancy and the saddle, which it left as the potential had relaxed them.", "On the vacancy and the saddle as the potential had relaxed them, HSE06 found forces of 0.06 and 0.06 eV/Å (rms), so small that the gain from relaxing was only estimated.", "In the supercell the potential has 1.30 eV for the saddle that limits its own easiest path, and on the same structures, with no atom moved, a second potential, PET-OMat, has 1.19 eV.", "The search follows a limited number of forms and hops, and can miss a lower path. Of 7 candidate hops, 5 were followed to a saddle."]}, "run_times": {"this_property": ["HSE06 single point, 7 runs: from 21 s (16 atoms, 16 k-points) to 1.9 min (63 atoms, 1 k-point, charged cell) on 16 vCPUs (AMD EPYC), summing to 9.9 min.", "r²SCAN single point, 9 runs: from 9 s (16 atoms, 16 k-points) to 43 s (63 atoms, 1 k-point, charged cell) on 4 vCPUs (AMD EPYC), summing to 5.3 min.", "The learned potential PET-MAD, relaxations and nudged elastic bands for a vacancy's hops (63 atoms, at least 5 paths, minima and saddles relaxed again with 255 atoms): 2.5 min on 16 vCPUs (Intel Xeon).", "The learned potential PET-MAD, finite-difference Hessian to precondition DFT's steps, 6 runs (63 atoms): 45 to 66 s each on 4 vCPUs, summing to 5.8 min.", "Together these used 4.1 vCPU-hours."]}}